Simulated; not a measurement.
{"formula": "Y3Ni2Ru", "space_group": "P4/mmm", "property": "electric field gradients and quadrupole couplings", "method": {"name": "r²SCAN", "program": "our DFT code", "known_error": "In our tests on 74 crystals, 83 quadrupole couplings of various elements lay typically 10% from the measured ones, and within 25% four times in five, though small ones can be far off."}, "notes": ["The gradients are for atoms at rest. Vzz is the tensor's principal value of largest size. A coupling is the size of eQVzz/h, for the isotope's tabulated quadrupole moment Q (Stone, IAEA, INDC(NDS)-0833, 2021). A site's number counts its element's sites in the structure's order.", "The gradient at Ni is less sure than the known error says. In our repeats of gradients over 0.3 × 10²¹ V/m² that passed our other checks, our DFT code's and VASP's sizes differed by over a quarter at 17 of 48 sites of Ni and 12 of 44 of Ir, against 4% of all others."], "caution": "Some of these results are doubtful; see the notes after them.", "structure": {"cell": {"a": 3.377, "c": 10.133}, "sites": [["Y", "1a", 0, 0, 0], ["Y", "2g", 0, 0, 0.3343], ["Ni", "2h", 0.5, 0.5, 0.1638], ["Ru", "1d", 0.5, 0.5, 0.5]], "relaxed_in": "r²SCAN", "starting_structure": "a calculated one from the Alexandria database"}, "values": {"sites": {"Y1": {"Vzz_1e21_V_per_m2": 0.94, "asymmetry": 0.0}, "Y2": {"Vzz_1e21_V_per_m2": 0.56, "asymmetry": 0.0}, "Ni": {"Vzz_1e21_V_per_m2": -0.6, "asymmetry": 0.0, "Vzz_axis": "along c", "isotope": "61Ni", "quadrupole_coupling_size_MHz": 2.36, "highest_NQR_line_MHz": 1.18}, "Ru": {"Vzz_1e21_V_per_m2": 3.7, "asymmetry": 0.0, "isotope": "101Ru", "quadrupole_coupling_size_MHz": 41.2, "highest_NQR_line_MHz": 12.3}}}, "ground_state": {"method": "r²SCAN", "program": "our DFT code", "energy_above_hull_meV_per_atom": 21, "magnetic_order": "none"}, "notes_on_the_results": {"notes": ["By Löwdin's projections, Ni's d orbitals hold 8.91 electrons, and dxy + dx²−y² − (dxz + dyz)/2 − dz² is +0.01, with z along the axis of Vzz. These counts move charge from anions to cations, so they compare only between sites with like neighbours, and to about 0.03 electron. A positive imbalance makes Vzz more positive, but uneven p orbitals, which aren't counted, often outweigh it.", "At Y1, Y2 and Ru, a coarser mesh of k-points may change the gradient by up to a quarter, or by 0.04 × 10²¹ V/m² where it is small."]}, "run_times": {"this_property": ["Our DFT code, r²SCAN single point with electric field gradients (6 atoms, 3,380 k-points): 10 s on 16 vCPUs (AMD EPYC).", "Our DFT code, r²SCAN single point with electric field gradients (6 atoms, 1,568 k-points): 22 s on 4 vCPUs (AMD EPYC).", "Our DFT code, r²SCAN single point (6 atoms, 768 k-points): 17 s on 4 vCPUs (AMD EPYC).", "Together these used 5.3 vCPU-minutes."]}}